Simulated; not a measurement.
{"what": "Modifying a surface, as before an etch: added N, on bare 4H-SiC(11-20)", "coverage": "2 N atoms in the cell, which is 1.9 per nm², or 1 for each (1×1) cell of the unreconstructed face", "series": "The coverage changes, through 2, 4, 8 and 16 in the cell.", "method": "Plane-wave PAW DFT in our DFT code, with a smooth cutoff centred on 570 eV, a Γ-centred 3×3 mesh, a dipole correction, and Gaussian smearing of 0.02 eV, extrapolated to zero. Slabs and gases were relaxed in r²SCAN+rVV10. RPBE, rev-vdW-DF2 and HSE06 are single points on the r²SCAN+rVV10 structures and lattice, and of those only rev-vdW-DF2 has dispersion. The cell keeps the untreated lattice, so a modified layer can be strained. Energies have no zero-point, thermal or spin–orbit terms, and none is a barrier. Each slab's energy had a search for lower electronic states, spin-polarised ones included (a lighter one in HSE06). Each gas is the lowest of a few shapes, in each functional's own lowest spin, which needn't be the measured ground state.", "starting_surface": "C₅₆Si₅₆, over 107.2 Å². The slab was cut from the bulk crystal, with 7 atomic layers and a bare, relaxed back. The lowest 3 are held. The best arrangements from annealing with the learned potential PET-MAD-S were at most 0.01 eV lower in DFT.", "search": "Basin hopping with short anneals, on the learned potentials PET-MAD-XS and PET-MAD-S (1.6), which have no spin, tried 5,250 structures, with the added atoms on the surface, in its bonds and beneath it. The lowest structures at a neighbouring coverage (after a further search) were also tried here, first on a learned potential. The surface's own atoms could move, but none was added or lost. A structure didn't count if a molecule had come off, if two like added atoms had bonded, if one lay among the held atoms, or if it stood over 6 Å above the starting top. DFT calculated 14 of them and relaxed 5, with PET-MAD-S choosing the optimiser's steps. DFT ranked them without spin, apart from the few that had a search for lower states, and then tried 8 of the others again with spin. The lowest in this cell needn't be the real surface's form, nor one that it can reach.", "known_errors": "This kind's check against measurements passed for structures, and missed for energies and levels. In r²SCAN+rVV10, 25 bond lengths of adatoms on metals, Si and Ge were off by a mean 1.3% (0.03 Å), and the commonest site was right in all 30 layers, though for I on Ni(100) the lowest structure was a rebuilt one, and not the measured overlayer. It overbound H, O, Cl and I on metals by a mean 12% of the bond to the free atom (0.41 eV in 14 cases, against a mark of 8%), and by 28% in the four with a halogen. On those 14, rev-vdW-DF2 erred by 12% and RPBE by 5%. They take the lowest calculated coverage, which can be below the measured one. In r²SCAN+rVV10, eight changes of a work function, ionisation energy or electron affinity were off by a mean 38% (0.51 eV, against a mark of 25%), and 11 of 12 measured signs were right. The largest error was 87% (2.6 eV), for O on diamond, where the search found a rebuilt layer that the real surface needn't have. No binding energy was checked on a semiconductor. Against nine measured enthalpies of reactions among main-group gases, the bare electronic energies were off by a mean 2% (0.16 eV) in r²SCAN+rVV10, 8% in RPBE, 5% in rev-vdW-DF2 and 2% in HSE06. Against four of tungsten's fluorides, which also lack spin–orbit coupling, r²SCAN+rVV10 overbound by a mean 7% (0.9 eV). Removal energies haven't been checked against measurements, and aren't etch rates. They can jump by several eV between coverages, with how well the hole heals. Of about 1,600 whose remaining atoms another calculation also reached, a fifth were over 10% lower with the rest in its lowest known form. RPBE's removal energies can be far below the others'. In one test each on Si, TiN and HfO₂, relaxing the slabs in RPBE at its own volume raised them by 1, 5 and 19% (up to 0.65 eV), which closed under a fifth of that difference. A second search, twice as hard and from another seed, ended over 0.05 eV a cell above or below the first in 3 of 78 plain overlayers, and in 33 of 76 rebuilt layers. Those 33 differed by a median 3% of the mean reaction energy (0.04 eV), and four by over 10%. On the same structures and one k-point, VASP differed from our DFT code by a mean 0.7% in both 173 reaction energies (0.01 eV) and 100 removal energies (0.03 eV). Lower structures can still have been missed. A rebuilt layer's shift of levels depends on the structure that its search ended in, which all the methods share. In 76 such layers a second search moved it by a mean 22% (0.24 eV) in r²SCAN+rVV10, and by up to 2 eV, with a change of sign. It moved 78 plain overlayers' shifts by a mean 4%, and seven of those by 0.05 to 0.5 eV.", "lowest_structure_in_r²SCAN+rVV10": "Back bonds broken in the cell: 5. Added atoms that lie beneath a neighbour: 0. Atoms other than H, N, O, S and halogens that lie over 1.2 Å from the starting places that they best match: 2 C (up to 4.9 Å). New bonds among the surface's own atoms: 2 C–C.", "reaction_energies_eV (negative is downhill)": [{"reaction": "1/2 N₂(g) → N(surface)", "mean_from_the_starting_surface": {"r²SCAN+rVV10": -1.66, "RPBE": -1.1, "rev-vdW-DF2": -1.54, "HSE06": -1.39}, "methods_on_its_sign": "they agree"}, {"reaction": "N(g) → N(surface)", "mean_from_the_starting_surface": {"r²SCAN+rVV10": -6.45, "RPBE": -6.15, "rev-vdW-DF2": -6.7, "HSE06": -6.29}, "methods_on_its_sign": "they agree"}, {"reaction": "NH₃(g) → N(surface) + 3/2 H₂(g)", "mean_from_the_starting_surface": {"r²SCAN+rVV10": -0.67, "RPBE": -0.29, "rev-vdW-DF2": -0.7, "HSE06": -0.27}, "methods_on_its_sign": "they agree"}], "taking_off_an_atom": {"about": "The energy to take one atom of the surface into the gas, alone or with ligands from within 5 Å. PET-MAD-S ranked up to 12 unlike atoms that have enough within that reach, mostly with only their own and the nearest others, and DFT relaxed what the easiest of those left behind. That had no further search, so each value is an upper bound on its reaction's energy in this cell. A lone atom was taken from a modified site. Bonds and moves are net changes, since a like atom can drop into the hole. Only these products were tried.", "from_this_surface": [{"leaves_as": "Si(g)", "its_unpaired_electrons_in_r²SCAN+rVV10": 2, "energy_eV": {"r²SCAN+rVV10": 8.4, "RPBE": 6.94, "rev-vdW-DF2": 7.68, "HSE06": 8.0}, "methods_on_the_sign": "they agree", "bonds_cut": {"C–Si": 2, "Si–N": 1}, "net_bonds_gained_by_the_rest": {"C–C": 1, "Si–N": 1}, "atoms_tried": 5, "largest_move_of_the_rest_Å": 1.05}], "from_the_starting_surface": [{"leaves_as": "Si(g)", "its_unpaired_electrons_in_r²SCAN+rVV10": 2, "energy_eV": {"r²SCAN+rVV10": 7.31, "RPBE": 6.17, "rev-vdW-DF2": 6.78, "HSE06": 7.17}, "methods_on_the_sign": "they agree", "bonds_cut": {"C–Si": 3}, "net_bonds_gained_by_the_rest": {"C–C": 2, "C–Si": -2}, "atoms_tried": 3, "largest_move_of_the_rest_Å": 2.42, "with_the_rest_in_its_lowest_known_form": {"about": "Another calculation reached a lower structure of the remaining atoms, by taking SiS off the surface with added S (1 in the cell). Getting there from this one may take several hops, which weren't calculated.", "energy_eV": {"r²SCAN+rVV10": 7.08, "RPBE": 5.91, "rev-vdW-DF2": 6.54, "HSE06": 6.98}}}]}, "the_modified_layer": {"about": "All in r²SCAN+rVV10, as means over each group. For the surface's own atoms, two numbers are the values before and after the modification. Bonds are judged by distance. A back bond joins two of the starting surface's atoms, other than H and terminal groups, and counts as broken once it's 25% longer or another atom has gone into it. ICOHP (more negative for a stronger covalent bond, and not a bond energy) and the bond order ICOBI come from our DFT code's own, still provisional projection, and compare only between bonds of the same elements. Bader's charges are left out where their basins are in doubt. Löwdin's depend on the projection, and show only trends.", "added_atoms": [{"atoms": "2 N, bonded to 3 Si", "height_over_those_Å": 0.39, "Bader_charge_e": -2.39, "Löwdin_charge_e": -0.95, "N–Si": {"length_Å": 1.754, "range_Å": [1.7, 1.78], "ICOHP_eV": -7.89, "ICOBI": 0.81}}], "lowest_and_highest_added_atom_over_the_starting_top_Å": [-0.27, -0.22], "mean_distance_to_the_nearest_like_added_atom_Å": {"N": 4.41}, "the_surface's_atoms": [{"atoms": "6 Si, bonded to 1 N of the added atoms", "rise_Å": 0.04, "Bader_charge_e": [2.8, 2.79], "change_of_Löwdin_charge_e": 0.02, "size_of_the_Hirshfeld_moment_μB": [0, 0.13], "back_bonds_an_atom": {"before": 3.3, "kept": 2.5, "broken": 0.8}, "kept_back_bonds": {"to": "C", "length_Å": [1.836, 1.845], "ICOHP_eV": [-7.83, -7.7], "ICOBI": [0.93, 0.901]}}], "broken_back_bonds_in_the_cell": 5, "the_cell's_net_and_summed_absolute_moments_μB": {"after": [2.0, 2.0]}}, "levels_eV": {"about": "The edges are the highest filled and lowest empty levels on the mesh, from the vacuum over the top face. The whole slab's are often states of its untreated back, so the upper half's take only levels with a third or more of their weight above about the starting slab's middle, and can jump by 1 eV or more as a level crosses that share. They are a thin slab's, which may be surface states, and aren't the bulk's ionisation energy or electron affinity.", "edges": {"r²SCAN+rVV10": {"before": {"whole_slab": [-5.64, -4.63], "upper_half": [-5.64, -4.63]}, "after": {"whole_slab": [-5.27, -4.7], "upper_half": [-5.27, -4.26]}}, "HSE06": {"before": {"whole_slab": [-5.95, -4.39], "upper_half": [-5.95, -4.39]}, "after": {"whole_slab": [-5.46, -4.47], "upper_half": [-5.46, -4.01]}}}, "rise_of_the_vacuum_level_over_the_held_atoms'_potential": {"r²SCAN+rVV10": 0.18, "RPBE": 0.16, "rev-vdW-DF2": 0.14, "HSE06": 0.2}}, "other_structures": {"others_that_r²SCAN+rVV10_relaxed_to_within_0.01_to_0.2_eV_a_cell": 0, "some_with_other_sites_or_bonds (which needn't be the next lowest)": [{"r²SCAN+rVV10_energy_above_this_one_eV_a_cell": 0.71, "added_atoms": "1 N bonded to 1 C; 1 N bonded to 3 Si. Broken bonds of the surface's own: 2."}, {"r²SCAN+rVV10_energy_above_this_one_eV_a_cell": 0.78, "added_atoms": "1 N bonded to 1 C and 1 Si; 1 N bonded to 3 Si. Broken bonds of the surface's own: 3. New ones: 1."}]}, "structure": {"about": "Relaxed in r²SCAN+rVV10, in Cartesian Å, and without its 64 deepest atoms.", "cell": [[10.652, 0.0, 0.0], [0.0, 10.068, 0.0], [0.0, 0.0, 29.0]], "added": ["N 5.29 3.18 11.07", "N 1.68 5.70 11.02"], "others": ["C 3.06 7.70 12.53", "C 4.24 7.82 12.18", "C 5.32 8.22 11.34", "C 0.08 8.14 11.30", "Si 5.32 0.07 11.29", "C 0.01 3.21 11.29", "Si 5.34 4.94 11.26", "Si 1.77 7.46 11.25", "C 8.96 0.68 11.18", "C 7.01 5.66 11.18", "C 3.64 0.72 11.15", "Si 6.96 7.39 11.10", "Si 10.52 9.89 11.08", "Si 9.09 2.41 11.02", "Si 3.73 2.44 11.01", "Si 0.16 4.93 10.99", "Si 9.79 7.56 9.81", "Si 0.90 2.51 9.80", "C 7.99 8.18 9.77", "Si 7.99 0.01 9.77", "Si 2.68 10.06 9.77", "C 0.92 0.62 9.76", "Si 7.97 5.03 9.76", "C 7.97 3.15 9.75", "C 4.41 5.66 9.73", "C 6.24 0.63 9.73", "C 2.65 3.19 9.73", "C 9.74 5.68 9.73", "Si 6.22 2.51 9.72", "C 2.67 8.17 9.71", "Si 2.66 5.07 9.70", "Si 4.42 7.54 9.69", "C 0.01 3.13 8.20", "C 10.64 8.17 8.20", "Si 5.32 0.00 8.20", "Si 5.33 5.03 8.19", "C 5.35 8.18 8.19", "Si 7.12 7.53 8.19", "Si 10.65 10.05 8.19", "C 7.11 5.64 8.19", "C 8.87 0.60 8.18", "C 3.54 0.61 8.18", "Si 1.77 7.55 8.18", "C 5.33 3.14 8.18", "Si 8.88 2.50 8.18", "Si 3.55 2.50 8.17", "Si 0.01 5.02 8.16", "C 1.77 5.66 8.16"]}, "run_times": ["r²SCAN+rVV10 relaxation of the starting surface in our DFT code, with other functionals' single points (112 atoms): 855 s on 16 vCPUs (Intel Xeon).", "r²SCAN+rVV10 relaxations of a gas in our DFT code, with other functionals' single points, 5 runs (1 to 4 atoms): 29 to 470 s each on 8 vCPUs (AMD EPYC, Intel Xeon).", "relaxations with the treatment undone, on the learned potential PET-MAD-S (1.6): 24 s on 16 vCPUs (Intel Xeon 6975P-C).", "r²SCAN+rVV10 relaxations of the surfaces that products leave behind, in our DFT code, with other functionals' single points, 2 runs (111 to 113 atoms): 2,505 to 4,092 s each on 16 vCPUs (AMD EPYC 9755, Intel Xeon).", "HSE06 single points in our DFT code, from r²SCAN+rVV10's states, 2 runs (112 to 113 atoms): 55 to 81 s each on one H100.", "basin hopping on the learned potentials PET-MAD-XS and PET-MAD-S (1.6), 3 runs (114 atoms): 1,076 to 1,395 s each on 16 vCPUs (AMD EPYC, Intel Xeon).", "r²SCAN+rVV10 relaxations of a coverage's candidates in our DFT code, with other functionals' single points, 2 runs (114 atoms): 2,820 to 4,416 s each on 16 vCPUs (AMD EPYC, Intel Xeon 6975P-C).", "relaxations with a learned potential, and not DFT (114 atoms): 1 s on one shared H100."]}